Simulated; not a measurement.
{"formula": "C7H7NO5U", "space_group": "P-1", "property": "surface energy and band edges", "of": {"face": "(0 0 1)", "termination": "2 H, with H at 0.39 Å beneath it as cut"}, "method": {"name": "r²SCAN+rVV10 on a slab, with HSE06 for the band edges that are marked so", "program": "dft", "known_error": "In our tests on ten faces, ionisation energies were on average 0.4 eV off in HSE06 and 0.8 in r²SCAN, and up to 1.1 and 1.7 too low (MgO), and seven faces' affinities 0.3 and 0.4 eV off on average, and up to 0.9 and 1.2; the surface energy is untested."}, "notes": ["Layers, chains or molecules can stay where the learned potential left them, with forces under the limit, so the outer atoms' moves are unsure.", "The cut breaks no bond between nearest neighbours.", "The slab is bare and stoichiometric. A learned potential (PET-OMat) chose its cut and starting positions, from which r²SCAN+rVV10 relaxed it, with its middle held. A reconstruction may have been missed.", "The remaining notes are on the crystal's structure and ground state.", "The gap in r²SCAN+rVV10 is typically 20 to 30% too narrow, by our tests.", "With spin–orbit coupling a gap in r²SCAN+rVV10 is usually too narrow, so it needn't be nearer the real one than the gap without."], "structure": {"cell": {"a": 6.4, "b": 8.098, "c": 8.912, "alpha": 90.05, "beta": 96.66, "gamma": 110.37}, "sites": [["N", "2i", 0.0812, 0.4836, 0.2468], ["H", "2i", 0.0506, 0.289, 0.9159], ["H", "2i", 0.092, 0.0725, 0.2552], ["H", "2i", 0.208, 0.0838, 0.5256], ["H", "2i", 0.2851, 0.9898, 0.8982], ["H", "2i", 0.3117, 0.3789, 0.348], ["H", "2i", 0.3345, 0.4311, 0.9579], ["H", "2i", 0.4111, 0.7377, 0.9612], ["U", "2i", 0.3172, 0.7866, 0.3849], ["C", "2i", 0.0258, 0.1763, 0.2284], ["C", "2i", 0.1169, 0.5484, 0.8389], ["C", "2i", 0.1505, 0.3478, 0.2794], ["C", "2i", 0.1809, 0.8573, 0.8576], ["C", "2i", 0.188, 0.3937, 0.873], ["C", "2i", 0.2388, 0.3181, 0.7316], ["C", "2i", 0.2528, 0.7175, 0.8921], ["O", "2i", 0.0817, 0.2538, 0.6252], ["O", "2i", 0.3053, 0.9034, 0.216], ["O", "2i", 0.3173, 0.0252, 0.5292], ["O", "2i", 0.3217, 0.6555, 0.5449], ["O", "2i", 0.4358, 0.3212, 0.7294]], "relaxed_in": "r²SCAN+rVV10", "starting_structure": "a measured one from the Crystallography Open Database", "slab": {"atoms": 126, "thickness_A": 26.5, "surface_cell": {"a": 6.4, "b": 8.1, "gamma": 110.4}}}, "values": {"surface_energy_J_per_m2": 0.11, "ionisation_energy_eV": 6.0, "electron_affinity_eV": 3.69, "ionisation_energy_hse06_eV": 6.56, "electron_affinity_hse06_eV": 2.72, "gap_at_face_eV": 2.31, "tensile_surface_stress_averaged_over_directions_N_per_m": -0.1, "outer_atoms_move_out_from_slab_middle_A": {"H": -0.04}}, "ground_state": {"method": "r²SCAN+rVV10", "program": "dft", "energy_above_hull_meV_per_atom": 173, "magnetic_order": "none"}, "notes_on_the_results": {"notes": ["The band edges in HSE06 rest on its gap for the crystal, of 3.84 eV. Spin–orbit coupling, which is left out, may narrow this gap, as it does those of UO₃'s forms by 0.4 to 1.0 eV (Wei et al., 2025). Without it, HSE06's gaps for four of those are 0.3 to 1.3 eV wider than the measured ones. A uranyl group also absorbs light from about 2.5 eV (Skrodzki et al., 2018, Sci. Rep. 8, 11629), by an excitation within the group, which a band gap leaves out.", "The values leave out spin–orbit coupling, which takes the crystal's gap from 2.31 to 2.00 eV, and can move both band edges."]}, "run_times": {"this_property": ["The learned potential PET-OMat, first guess at the structure, which DFT may not use (42 atoms): 18 s on 4 vCPUs (AMD EPYC).", "The learned potential PET-OMat, screening and relaxations of candidate slabs, 4 runs: from 4.1 min (at most 128 atoms, 1 face) to 23 min (at most 128 atoms, 13 faces) on 16 vCPUs (AMD EPYC), summing to 41 min.", "r²SCAN+rVV10 relaxation in a fixed cell, 6 runs (cell with vacuum): from 50 s (84 atoms, 6 k-points, 11 steps) to 2.7 min (210 atoms, 3 k-points, 12 steps) on 16 vCPUs (AMD EPYC), summing to 11 min.", "r²SCAN+rVV10 single point, 12 runs: from 13 s (42 atoms, 36 k-points) to 2.1 min (210 atoms, 8 k-points, cell with vacuum) on 16 vCPUs (AMD EPYC), summing to 6.9 min.", "r²SCAN+rVV10 single point with band energies, 5 runs: from 10 s (42 atoms, 24 k-points, bands at 1 k-point) to 3.1 min (210 atoms, 8 k-points, bands at 17 k-points, cell with vacuum) on 16 vCPUs (AMD EPYC), summing to 5.7 min.", "HSE06 single point (42 atoms, 24 k-points): 1.7 min on 32 vCPUs (AMD EPYC).", "HSE06 single point, 3 runs (cell with vacuum): from 17 min to 47 min (both of those: 84 atoms, 4 k-points) on 16 vCPUs (AMD EPYC), summing to 89 min.", "Together these used 42 vCPU-hours.", "These runs were for 3 cuts of its faces together."]}}